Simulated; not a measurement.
{"formula": "Mn5Ge3Br16", "space_group": "Cm", "property": "electric field gradients and quadrupole couplings", "method": {"name": "r²SCAN+U+rVV10 (U = 1.7 eV on Mn)", "program": "dft", "known_error": "In our tests on 74 crystals, none a known magnet or with a U, 83 quadrupole couplings lay typically 10% from the measured ones, but small ones can be far off, and in four salts with nearly degenerate d orbitals Fe's Mössbauer splittings were mostly 1.6 to 3 times too large."}, "notes": ["The gradients are for atoms at rest. Vzz is the tensor's principal value of largest size. A coupling is the size of eQVzz/h, for the isotope's tabulated quadrupole moment Q (Stone, IAEA, INDC(NDS)-0833, 2021). A site's number counts its element's sites in the structure's order.", "The gradients are those of the magnetic state, whose order, uneven filling of the orbitals or slight distortion can give a site a gradient or an asymmetry that the structure's symmetry forbids. Where it makes a site's atoms differ, the largest is given. An NQR line leaves out the hyperfine field of that order, which would split it.", "The remaining notes are on the crystal's structure and ground state.", "In our tests on five chlorides and bromides, the gap in r²SCAN with a U was up to 1.5 eV too narrow.", "r²SCAN+U+rVV10 can choose the wrong magnetic order, or give one to a crystal that really has none."], "caution": "Some of these results are doubtful; see the notes after them.", "structure": {"cell": {"a": 13.675, "b": 7.831, "c": 12.456, "beta": 90.31}, "sites": [["Mn", "2a", 0, 0, 0], ["Mn", "2a", 0.1632, 0, 0.2623], ["Mn", "2a", 0.4958, 0, 0.7588], ["Mn", "4b", 0.414, 0.2471, 0.4989], ["Ge", "2a", 0.6603, 0, 0.5004], ["Ge", "4b", 0.2464, 0.2475, 0.9998], ["Br", "2a", 0.1574, 0, 0.8723], ["Br", "2a", 0.3247, 0, 0.1337], ["Br", "2a", 0.3383, 0, 0.627], ["Br", "2a", 0.4912, 0, 0.3753], ["Br", "2a", 0.6634, 0, 0.8675], ["Br", "2a", 0.8364, 0, 0.6171], ["Br", "2a", 0.8395, 0, 0.1226], ["Br", "2a", 0.9961, 0, 0.3799], ["Br", "4b", 0.073, 0.2564, 0.6286], ["Br", "4b", 0.0823, 0.2377, 0.1312], ["Br", "4b", 0.251, 0.2477, 0.375], ["Br", "4b", 0.4175, 0.2529, 0.8768]], "relaxed_in": "r²SCAN+U+rVV10 (U = 1.7 eV on Mn)", "starting_structure": "a calculated one from the Alexandria database"}, "values": {"sites": {"Mn1": {"Vzz_1e21_V_per_m2": -0.85, "asymmetry": 0.04, "isotope": "55Mn", "quadrupole_coupling_size_MHz": 6.76, "highest_NQR_line_MHz": 2.03}, "Mn2": {"Vzz_1e21_V_per_m2": 0.7, "asymmetry": 0.58, "isotope": "55Mn", "quadrupole_coupling_size_MHz": 5.59, "highest_NQR_line_MHz": 1.58}, "Mn3": {"Vzz_1e21_V_per_m2": -0.58, "asymmetry": 0.5, "isotope": "55Mn", "quadrupole_coupling_size_MHz": 4.62, "highest_NQR_line_MHz": 1.33}, "Mn4": {"Vzz_1e21_V_per_m2": -0.57, "asymmetry": 0.84, "isotope": "55Mn", "quadrupole_coupling_size_MHz": 4.53, "highest_NQR_line_MHz": 1.23}, "Ge1": {"Vzz_1e21_V_per_m2": -0.76, "asymmetry": 0.76, "isotope": "73Ge", "quadrupole_coupling_size_MHz": 3.62, "highest_NQR_line_MHz": 0.574}, "Ge2": {"Vzz_1e21_V_per_m2": -0.66, "asymmetry": 0.74, "isotope": "73Ge", "quadrupole_coupling_size_MHz": 3.11, "highest_NQR_line_MHz": 0.494}, "Br1": {"Vzz_1e21_V_per_m2": 3.82, "asymmetry": 0.93, "Vzz_axis": "at 75° to its shortest bond (to Mn)", "isotope": "79Br", "quadrupole_coupling_size_MHz": 28.5, "highest_NQR_line_MHz": 16.2}, "Br2": {"Vzz_1e21_V_per_m2": -6.31, "asymmetry": 0.56, "Vzz_axis": "at 15° to its shortest bond (to Mn)", "isotope": "79Br", "quadrupole_coupling_size_MHz": 47.1, "highest_NQR_line_MHz": 24.7}, "Br3": {"Vzz_1e21_V_per_m2": -4.14, "asymmetry": 0.33, "Vzz_axis": "at 53° to its shortest bond (to Mn)", "isotope": "79Br", "quadrupole_coupling_size_MHz": 30.9, "highest_NQR_line_MHz": 15.7}, "Br4": {"Vzz_1e21_V_per_m2": -4.41, "asymmetry": 0.79, "Vzz_axis": "at 47° to its shortest bond (to Mn)", "isotope": "79Br", "quadrupole_coupling_size_MHz": 32.9, "highest_NQR_line_MHz": 18.1}, "Br5": {"Vzz_1e21_V_per_m2": -19.8, "asymmetry": 0.79, "Vzz_axis": "at 76° to its shortest bond (to Mn)", "isotope": "79Br", "quadrupole_coupling_size_MHz": 148, "highest_NQR_line_MHz": 81.2}, "Br6": {"Vzz_1e21_V_per_m2": -5.29, "asymmetry": 0.29, "Vzz_axis": "at 52° to its shortest bond (to Mn)", "isotope": "79Br", "quadrupole_coupling_size_MHz": 39.5, "highest_NQR_line_MHz": 20.0}, "Br7": {"Vzz_1e21_V_per_m2": -4.13, "asymmetry": 0.7, "Vzz_axis": "at 32° to its shortest bond (to Mn)", "isotope": "79Br", "quadrupole_coupling_size_MHz": 30.8, "highest_NQR_line_MHz": 16.6}, "Br8": {"Vzz_1e21_V_per_m2": -19.9, "asymmetry": 0.53, "Vzz_axis": "at 81° to its shortest bond (to Mn)", "isotope": "79Br", "quadrupole_coupling_size_MHz": 149, "highest_NQR_line_MHz": 77.7}, "Br9": {"Vzz_1e21_V_per_m2": 5.73, "asymmetry": 0.78, "Vzz_axis": "towards a neighbouring Ge", "isotope": "79Br", "quadrupole_coupling_size_MHz": 42.8, "highest_NQR_line_MHz": 23.5}, "Br10": {"Vzz_1e21_V_per_m2": -5.08, "asymmetry": 0.99, "isotope": "79Br", "quadrupole_coupling_size_MHz": 37.9, "highest_NQR_line_MHz": 21.9}, "Br11": {"Vzz_1e21_V_per_m2": -19.9, "asymmetry": 0.57, "Vzz_axis": "at 79° to its shortest bond (to Mn)", "isotope": "79Br", "quadrupole_coupling_size_MHz": 148, "highest_NQR_line_MHz": 78.1}, "Br12": {"Vzz_1e21_V_per_m2": -20.6, "asymmetry": 0.55, "Vzz_axis": "at 80° to its shortest bond (to Mn)", "isotope": "79Br", "quadrupole_coupling_size_MHz": 153, "highest_NQR_line_MHz": 80.5}}}, "ground_state": {"method": "r²SCAN+U+rVV10", "program": "dft", "energy_above_hull_meV_per_atom": 23, "magnetic_order": "ferrimagnetic"}, "notes_on_the_results": {"notes": ["By Löwdin's projections, Br11's p orbital along the axis of Vzz holds 1.95 electrons, and the two across it 1.78 each on average; Br12's p orbital along the axis of Vzz holds 1.95 electrons, and the two across it 1.78 each on average; Br8's p orbital along the axis of Vzz holds 1.96 electrons, and the two across it 1.83 each on average. These counts move charge from anions to cations, so they compare only between sites with like neighbours, and to about 0.03 electron. In our tests an imbalance of under 0.2 electron followed the gradient poorly.", "Where the asymmetry is near 1, Vzz's sign and axis say little."]}, "run_times": {"this_property": ["r²SCAN+U+rVV10 single point with electric field gradients (24 atoms, 60 k-points, spin-polarised): 1.8 min on 16 vCPUs (Intel Xeon).", "r²SCAN+U+rVV10 single point (24 atoms, 60 k-points, spin-polarised): 2.0 min on 16 vCPUs (Intel Xeon).", "Together these used 62 vCPU-minutes."]}}